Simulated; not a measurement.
{"formula": "CaAg2Au", "space_group": "Cmcm", "property": "orbital make-up of the electronic states", "method": {"name": "r²SCAN, with Löwdin's projections of the states", "program": "our DFT code", "known_error": "In our tests on 61 crystals, our DFT code and VASP agreed within 0.05 eV on a centre and 1 point on a share nine times in ten, but another choice of orbitals often changes a share by 10 to 60% of itself, and typically moves a centre by 0.1 eV, or by 0.3 for an early metal's d and 0.7 for a metal's p."}, "notes": ["Our DFT code projects the states on free atoms' orbitals, made orthogonal by Löwdin's method, and our own script averages over energy, so counts and shares are approximate.", "A shell's centre is the mean energy of the middle 80% of its filled states, over all its element's atoms, and its marks are the means around their 10% and 90% points. Its count includes its share of the bonds, so a formally empty shell has one too.", "Energies are from the Fermi level, and states are counted down to −12 eV. A shell may have gaps between its marks, so its centre is a mean and needn't be a level. Weight in a distant band can pull a mark far out, and the centre too.", "Densities of states are of both spins, and are converged to about 5%, except beside narrow peaks and in dips. Those at the Fermi level are averaged over about 0.1 eV, so beside a steep edge they take in its tail.", "The empty d shell of Ca is projected on for the shares, and not for the counts.", "The d shell of Ca is wide enough to take in part of the neighbours' states, so its weight at the Fermi level can be too high.", "These states are calculated without spin–orbit coupling, which would split Au 5d."], "caution": "Some of these results are doubtful; see the notes after them.", "structure": {"cell": {"a": 4.467, "b": 10.227, "c": 7.526}, "sites": [["Ca", "4c", 0, 0.0742, 0.25], ["Ag", "8f", 0, 0.3716, 0.0589], ["Au", "4c", 0, 0.7806, 0.25]], "relaxed_in": "r²SCAN", "starting_structure": "a calculated one from the Alexandria database"}, "values": {"filled_shells": {"Ag 4d": {"electrons_per_atom": 9.9, "centre_eV": -4.71, "lower_mark_eV": -5.9, "upper_mark_eV": -3.4}, "Au 5d": {"electrons_per_atom": 9.8, "centre_eV": -4.59, "lower_mark_eV": -5.8, "upper_mark_eV": -3.2}}, "states_at_the_fermi_level_per_eV_per_atom": 0.32, "mean_states_per_eV_per_atom_in_ranges_from_the_fermi_level": {"−1.5 to 0 eV": 0.29, "−0.3 to 0 eV": 0.34, "0 to 0.3 eV": 0.28, "0 to 1.5 eV": 0.41}, "shares_at_the_fermi_level_percent": {"Ca 3d": 24, "Ag 4d": 5, "Au 5d": 4, "the rest": 67}, "states_at_the_fermi_level_per_eV_per_atom_of_its_element": {"Ca 3d": 0.31, "Ag 4d": 0.031, "Au 5d": 0.049}}, "ground_state": {"method": "r²SCAN", "program": "our DFT code", "energy_above_hull_meV_per_atom": 43, "magnetic_order": "none"}, "notes_on_the_results": {"notes": ["Within 1.5 eV of the Fermi level the density of states, per eV and atom and averaged over about 0.1 eV, is highest (0.56) at +1.45 eV. Within 1.5 eV of the Fermi level it is lowest (0.22) at −1.10 eV.", "The rest of the states lies in shells that aren't named, such as most elements' outer s, or in no orbital, as between the atoms. At the Fermi level it is so large that the named shells are a poor description. Most metals' empty p shells aren't projected on, so their neighbours' counts and shares take in part of that weight."]}, "run_times": {"this_property": ["Our DFT code, r²SCAN single point with density of states, 2 runs (8 atoms, 405 k-points, 2,304-point k-mesh for the density of states): 18 to 20 s each on 16 vCPUs (AMD EPYC).", "Of these, the runs added for the analysis of the shells (methods run: r²SCAN) used 5.3 vCPU-minutes.", "Of these, the runs added for the analysis of the Fermi level (methods run: r²SCAN) used 4.8 vCPU-minutes.", "A calculation may also rest on runs that weren't added for it."]}}